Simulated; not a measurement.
{"material": "ZnO with Mg on 66.7% of the cation sites, as a (0001) film at -3% biaxial strain", "series": ["ZnO with n Mg on cation sites, in a cell of 48 formula units, as a film at -3% strain: the number n changes", "ZnO with 32 Mg on cation sites, in a cell of 48 formula units, as a film: the strain changes"], "method": "Plane-wave PAW DFT in our DFT code, with static nuclei, in a neutral periodic cell of 48 formula units, Mg32Zn16O48. Structures were searched with the learned potential PET-MAD, which also proposed the steps, and relaxed on r²SCAN+rVV10's forces at the k-point (¼, ¼, ¼). Values in r²SCAN, PBEsol and LDA are each relaxed again in that functional, on its own lattice, and HSE06's are single points on the r²SCAN+rVV10 structures. Energies, gaps and charges are taken on four k-points that include Γ, after a search for lower electronic states, which also tries spin in the main method, and in the others if the gap is narrow. A gap is between the last filled and the first empty level there, a defect's included. The smooth cutoff is centred at 570 eV, or 510 eV in HSE06. The film is a bulk cell with no surfaces, whose plane is held at this strain from the same composition's stress-free wurtzite phase (positive is tensile). Its height is free. The cations are in one fixed quasi-random arrangement. Coordinations are Hoppe's effective ones, with their weighted bond lengths. The dopants' and vacancies' sites aren't searched again in the reversed state, so it can differ in energy. Uniform reversal is a climbing elastic band on which the columns of atoms along c are held in step. The atoms are otherwise free. A barrier is its top over the starting state. That top wasn't tested for a second unstable direction, so a lower way may lie beside it. The polarisation is half the charge that a reversal moves along c, by Berry phases. Those phases, and the images' and the reversed state's energies, are at (¼, ¼, ¼). The steepest slope is the field along c at which the band's own path would run downhill throughout. Nothing is relaxed in a field, so it only estimates the intrinsic coercive field. Real films switch by nuclei and moving walls, at lower fields. The free path holds no atoms, and its barrier depends on the cell's size. It was searched with PET-MAD, on which its way between the saddles rests. The other methods have only the saddle that is highest in the main one.", "known_errors": ["The checks against measurements give mean differences, for r²SCAN+rVV10 unless another method is named. Our marks were set beforehand. A value's is in brackets, and changes between compositions or stresses have to be within 50% of their size, with 80% going the right way.", "The polarisation, against the remanent one of AlScN, AlBN, AlYN, AlGdN, GaScN and ZnMgO films: 7% off on 15 values (mark 10%); the changes are 37% off; 6 of 6 go the right way. This met our marks.", "The steepest slope of a uniform reversal's energy against its polarisation, in stress-free cells, against alloy films' coercive fields: 4.0 times as large on 9 values (mark 50%). This missed our marks. In clamped AlScN it's 6 times. Films switch by nuclei and moving walls.", "That slope's relative changes, against those of coercive fields: the changes are 39% off; 12 of 14 go the right way. This met our marks.", "Barriers have no measured values. Other dopants weren't checked, nor the effects of vacancies.", "VASP's r²SCAN+rVV10 differs by 1% on 6 barriers (of 228 meV per formula unit on average).", "In undoped crystals, on 24 barriers (of 409 meV per formula unit on average), the differences from the RPA are 3% for r²SCAN+rVV10, 4% for r²SCAN, 8% for PBEsol, 4% for LDA and 2% for HSE06.", "The free path is searched twice, the second time harder, and the lower sound one is kept. ", "Our DFT code warns that the Berry phases' mesh is coarse, but 2×2×4 k-points changed 7 polarisations by 0.2% at most.", "Another quasi-random arrangement of the dopants changed 12 uniform barriers by 4% on average, and 19 meV per formula unit at most."], "starting_state": {"r²SCAN+rVV10": {"a_A": 3.16, "c_A": 5.268, "c_over_a": 1.667, "mean_u": 0.3725, "least_and_most_buckling_of_a_column_A": [0.67, 0.68], "volume_per_cation_site_A3": 22.77, "by_element": {"Mg": {"coordination": 4.0, "bond_A": 1.944, "bader_charge_e": 1.73}, "Zn": {"coordination": 4.0, "bond_A": 1.958, "bader_charge_e": 1.26}, "O": {"coordination": 4.0, "bond_A": 1.948, "bader_charge_e": -1.57}}, "mean_stress_in_the_plane_GPa": -6.7}, "gap_eV": {"r²SCAN+rVV10": 2.94, "HSE06": 4.19}}, "uniform_reversal": {"by the layered hexagonal structure": {"motion": "Each buckled layer flattens, and buckles the other way.", "barrier_meV_per_formula_unit": {"r²SCAN+rVV10": 220.2, "r²SCAN": 241.0, "PBEsol": 216.3, "LDA": 207.3, "HSE06": 265.9}, "polarisation_uC_per_cm2": {"r²SCAN+rVV10": 92.3, "r²SCAN": 92.0, "PBEsol": 91.8, "LDA": 94.3}, "reversed_state's_energy_meV_per_formula_unit": {"r²SCAN+rVV10": -0.2, "r²SCAN": -0.2, "PBEsol": -0.3, "LDA": -0.3}, "no_field": "In r²SCAN+rVV10, r²SCAN, PBEsol and LDA the band takes another way, or is too irregular for one.", "r²SCAN+rVV10": {"anions'_mean_travel_against_the_cations_A": 1.343, "effective_charge_of_an_anion_over_that_travel_e": -1.95, "images": {"charge_switched_uC_per_cm2": [0.0, 1.0, 3.0, 6.2, 10.5, 16.0, 23.2, 33.1, 41.7, 51.8, 63.3, 74.8, 84.8, 88.6, 98.4, 107.9, 119.2, 131.1, 141.9, 151.1, 161.0, 168.1, 173.8, 178.2, 181.5, 183.7, 184.6], "energy_meV_per_formula_unit": [0.0, 9.1, 36.5, 79.0, 128.1, 173.7, 206.8, 219.9, 213.8, 193.7, 156.0, 104.2, 52.8, 27.0, 45.4, 92.3, 145.1, 187.6, 212.3, 220.1, 207.6, 175.7, 130.1, 80.5, 37.3, 9.1, -0.2], "largest_force_left_eV_per_A": 0.05}}, "top": {"r²SCAN+rVV10": {"a_A": 3.16, "c_A": 4.751, "c_over_a": 1.504, "mean_u": 0.5766, "least_and_most_buckling_of_a_column_A": [-0.37, -0.36], "volume_per_cation_site_A3": 20.54, "by_element": {"Mg": {"coordination": 4.3, "bond_A": 1.997, "bader_charge_e": 1.74}, "Zn": {"coordination": 4.0, "bond_A": 1.974, "bader_charge_e": 1.25}, "O": {"coordination": 4.2, "bond_A": 1.99, "bader_charge_e": -1.57}}, "mean_stress_in_the_plane_GPa": -8.5}, "gap_eV": {"r²SCAN+rVV10": 2.86, "HSE06": 4.0}}}}, "lowest_free_path_found": {"search": "PET-MAD relaxed 10 paths, towards 1 reversed state. The one that was kept, by its r²SCAN+rVV10 top, began as the route by the layered hexagonal structure, taken by single columns. It has 22 high summits in PET-MAD, of which r²SCAN+rVV10 refined 1.", "barrier_meV_per_formula_unit": {"r²SCAN+rVV10": 71.8, "r²SCAN": 66.9, "PBEsol": 64.1, "LDA": 70.3, "HSE06": 61.7}, "r²SCAN+rVV10": {"barrier_eV_per_cell": 3.45, "barrier_over_the_lowest_uniform_one": 0.33, "columns_at_the_top": {"under a fifth of the way": 9, "on their way": 1, "over four fifths of the way": 14}}, "top": {"r²SCAN+rVV10": {"a_A": 3.16, "c_A": 5.386, "c_over_a": 1.705, "mean_u": 0.5261, "least_and_most_buckling_of_a_column_A": [-0.74, 0.74], "volume_per_cation_site_A3": 23.28, "by_element": {"Mg": {"coordination": 3.9, "bond_A": 1.937, "bader_charge_e": 1.73}, "Zn": {"coordination": 4.0, "bond_A": 1.951, "bader_charge_e": 1.26}, "O": {"coordination": 4.0, "bond_A": 1.943, "bader_charge_e": -1.57}}, "mean_stress_in_the_plane_GPa": -7.7}, "gap_eV": {"r²SCAN+rVV10": 2.87, "HSE06": 4.04}}}, "changes": {"from": "ZnO with Mg on 66.7% of the cation sites, as a (0001) film at 0% biaxial strain", "the barrier to uniform reversal by the layered hexagonal structure, in meV per formula unit": {"r²SCAN+rVV10": 85.4, "r²SCAN": 96.7, "PBEsol": 80.2, "LDA": 72.0, "HSE06": 96.2, "methods_agree_on_the_sign": "yes"}, "the barrier on the lowest free path found, in meV per formula unit": {"r²SCAN+rVV10": 12.6, "r²SCAN": 11.0, "PBEsol": 10.6, "LDA": 12.2, "HSE06": 8.5, "methods_agree_on_the_sign": "yes"}, "the polarisation that reverses by the layered hexagonal structure, in μC/cm²": {"r²SCAN+rVV10": 14.0, "r²SCAN": 13.6, "PBEsol": 13.6, "LDA": 14.4, "methods_agree_on_the_sign": "yes"}}, "r²SCAN+rVV10_structure_at_the_top_by_the_layered_hexagonal_structure": {"cell_A": [[9.479, 0.0, 0.0], [0.0, 10.945, 0.0], [0.0, 0.0, 9.502]], "fractional_positions": {"Mg": "0.9050 0.0155 0.9425; 0.0575 0.1508 0.1949; 0.1522 0.4105 0.2104; 0.9085 0.0144 0.4566; 0.0597 0.1503 0.7046; 0.9896 0.4957 0.9462; 0.2151 0.7687 0.9497; 0.0686 0.8987 0.2062; 0.9849 0.5091 0.4534; 0.2107 0.7631 0.4510; 0.0771 0.9018 0.6913; 0.2331 0.0187 0.9509; 0.5661 0.2568 0.9653; 0.3887 0.1492 0.1984; 0.4906 0.4153 0.1923; 0.2473 0.0151 0.4441; 0.3937 0.1504 0.7015; 0.4868 0.4078 0.7086; 0.3177 0.5059 0.9530; 0.5514 0.7632 0.9498; 0.3741 0.6650 0.2008; 0.3276 0.5002 0.4478; 0.5419 0.7683 0.4511; 0.3821 0.6635 0.6989; 0.4046 0.9044 0.7075; 0.5709 0.0187 0.9468; 0.7330 0.1484 0.2081; 0.8175 0.4139 0.2000; 0.8820 0.7620 0.9553; 0.7090 0.6651 0.2161; 0.6523 0.4982 0.4564; 0.7396 0.9050 0.7109", "Zn": "0.2303 0.2583 0.9479; 0.2224 0.2544 0.4499; 0.1577 0.4128 0.6900; 0.0488 0.6596 0.1863; 0.0491 0.6631 0.7104; 0.5528 0.2505 0.4331; 0.4105 0.9043 0.1850; 0.8887 0.2517 0.9502; 0.5782 0.0071 0.4452; 0.8991 0.2567 0.4447; 0.7136 0.1566 0.6887; 0.8174 0.4071 0.6991; 0.6549 0.5105 0.9416; 0.7454 0.9078 0.1821; 0.8808 0.7675 0.4438; 0.7202 0.6676 0.6819", "O": "0.9085 0.0192 0.2424; 0.2240 0.2508 0.2381; 0.0542 0.1497 0.4932; 0.1537 0.4148 0.4758; 0.9156 0.0114 0.7337; 0.2271 0.2574 0.7356; 0.0584 0.1469 0.9833; 0.1552 0.4094 0.0011; 0.9832 0.5078 0.2415; 0.2053 0.7617 0.2403; 0.0415 0.6683 0.4978; 0.0824 0.9067 0.4809; 0.9900 0.4990 0.7354; 0.2188 0.7702 0.7369; 0.0517 0.6574 0.9750; 0.0677 0.9000 0.9931; 0.2448 0.0109 0.2319; 0.5595 0.2542 0.2195; 0.3851 0.1508 0.4882; 0.4875 0.4033 0.4962; 0.2381 0.0190 0.7397; 0.5567 0.2543 0.7558; 0.3923 0.1487 0.9886; 0.4897 0.4163 0.9818; 0.3236 0.5022 0.2372; 0.5381 0.7681 0.2402; 0.3791 0.6619 0.4871; 0.4092 0.9049 0.4955; 0.3229 0.5054 0.7405; 0.5490 0.7667 0.7374; 0.3797 0.6656 0.9892; 0.4035 0.9030 0.9733; 0.5796 0.0141 0.2318; 0.8975 0.2589 0.2334; 0.7209 0.1487 0.4754; 0.8227 0.4096 0.4860; 0.5710 0.0182 0.7367; 0.8854 0.2495 0.7379; 0.7276 0.1419 0.9978; 0.8182 0.4092 0.9902; 0.6521 0.5026 0.2495; 0.8814 0.7724 0.2293; 0.7105 0.6630 0.4691; 0.7452 0.9011 0.4993; 0.6547 0.5087 0.7250; 0.8783 0.7644 0.7462; 0.7154 0.6621 0.0056; 0.7345 0.8994 0.9705"}}, "run_times": ["one route's r²SCAN+rVV10 relaxations and elastic bands in our DFT code, with starts and steps from PET-MAD (96 atoms): 4,025 s on 8 vCPUs (Intel Xeon).", "a search for paths with PET-MAD, and its r²SCAN+rVV10 saddles in our DFT code, 2 runs (96 atoms): 2,074 to 3,850 s each on 16 vCPUs (AMD EPYC).", "r²SCAN+rVV10 single points in our DFT code, with a search for lower electronic states and Bader charges (96 atoms): 440 s on 8 vCPUs (AMD EPYC).", "the phases, bands and saddle relaxed again in r²SCAN, in our DFT code, with steps from PET-MAD (96 atoms): 1,472 s on 8 vCPUs (Intel Xeon).", "r²SCAN single points in our DFT code, with a search for lower electronic states (96 atoms): 62 s on 8 vCPUs (Intel Xeon).", "the phases, bands and saddle relaxed again in PBEsol, in our DFT code, with steps from PET-MAD (96 atoms): 1,127 s on 8 vCPUs (Intel Xeon).", "PBEsol single points in our DFT code, with a search for lower electronic states (96 atoms): 43 s on 8 vCPUs (AMD EPYC).", "the phases, bands and saddle relaxed again in LDA, in our DFT code, with steps from PET-MAD (96 atoms): 1,465 s on 8 vCPUs (Intel Xeon).", "LDA single points in our DFT code, with a search for lower electronic states (96 atoms): 48 s on 8 vCPUs (Intel Xeon).", "HSE06 single points in our DFT code, with a search for lower electronic states (96 atoms): 743 s on 16 vCPUs (Intel Xeon).", "r²SCAN+rVV10 single points in our DFT code, with a search for lower electronic states and Berry phases (96 atoms): 745 s on 8 vCPUs (Intel Xeon).", "r²SCAN single points in our DFT code, with a search for lower electronic states and Berry phases (96 atoms): 958 s on 8 vCPUs (Intel Xeon).", "PBEsol single points in our DFT code, with a search for lower electronic states and Berry phases (96 atoms): 266 s on 8 vCPUs (AMD EPYC).", "LDA single points in our DFT code, with a search for lower electronic states and Berry phases (96 atoms): 781 s on 8 vCPUs (Intel Xeon)."]}